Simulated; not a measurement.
{"formula": "MnP2O7", "space_group": "P-1", "property": "surface energy and band edges", "of": {"face": "(1 -1 0)", "termination": "half a plane of O, with P at 1.43 Å, P at 1.51 Å, O at 1.61 Å, half a plane of O at 1.85 Å and O at 2.27 Å beneath it as cut"}, "method": {"name": "r²SCAN+U (U = 1.7 eV on Mn) on a slab, with HSE06 for the band edges that are marked so", "program": "dft"}, "notes": ["The cut isn't flat, but goes round some atoms.", "The cut breaks 7.2 Mn–O (1.87 to 1.89 Å) bonds per nm², for the two new faces together.", "With a U, the d or f electrons at a face may have several states, and no other was sought.", "The slab is bare and stoichiometric. A learned potential (PET-OMat) chose its cut and starting positions, from which r²SCAN+U relaxed it, with its middle held.", "The remaining notes are on the crystal's structure and ground state.", "In our tests on oxides, the gap in r²SCAN with a U missed measured ones by 0.5 eV on average, and was about as often too wide as too narrow.", "r²SCAN+U can choose the wrong magnetic order, or give one to a crystal that really has none."], "caution": "Some of these results are doubtful; see the notes after them.", "values": {"surface_energy_J_per_m2": null, "ionisation_energy_eV": null, "electron_affinity_eV": null}, "structure": {"cell": {"a": 4.684, "b": 6.744, "c": 7.778, "alpha": 91.31, "beta": 92.82, "gamma": 105.45}, "sites": [["Mn", "1a", 0, 0, 0], ["Mn", "1h", 0.5, 0.5, 0.5], ["P", "2i", 0.0229, 0.6378, 0.2616], ["P", "2i", 0.3886, 0.7544, 0.8109], ["O", "2i", 0.1231, 0.8289, 0.1579], ["O", "2i", 0.1452, 0.3331, 0.5816], ["O", "2i", 0.1929, 0.534, 0.864], ["O", "2i", 0.2045, 0.9081, 0.8236], ["O", "2i", 0.2954, 0.5626, 0.3047], ["O", "2i", 0.3448, 0.2093, 0.0618], ["O", "2i", 0.4548, 0.7344, 0.622]], "relaxed_in": "r²SCAN+U (U = 1.7 eV on Mn)", "starting_structure": "a calculated one from the Materials Project", "slab": {"atoms": 200, "thickness_A": 21.4, "surface_cell": {"a": 10.25, "b": 10.82, "gamma": 84.9}}}, "ground_state": {"method": "r²SCAN+U", "program": "dft", "energy_above_hull_meV_per_atom": 0, "magnetic_order": "antiferromagnetic"}, "notes_on_the_results": {"notes": ["The slab, or the cell that it's set against, may not have kept the crystal's state of spins and orbitals, since the slab has under a quarter of that cell's gap. So its figures are unreliable, and none is given as a value."], "on_the_method": {"known_error": "None applies, since it gives no value."}}, "run_times": {"this_property": ["The learned potential PET-OMat, first guess at the structure, which DFT may not use (40 atoms): 12 s on 4 vCPUs (Intel Xeon).", "The learned potential PET-OMat, screening and relaxations of candidate slabs, 6 runs: from 9 s (at most 96 atoms) to 25 min (at most 200 atoms, 10 faces) on 16 vCPUs (AMD EPYC), summing to 44 min.", "r²SCAN+U relaxation in a fixed cell, 7 runs (spin-polarised, cell with vacuum): from 2.1 min (80 atoms, 8 k-points, 9 steps) to 27 min (120 atoms, 32 k-points, 6 steps) on 16 vCPUs, summing to 60 min.", "r²SCAN+U single point, 11 runs (spin-polarised): from 25 s (40 atoms, 81 k-points) to 6.9 min (80 atoms, 72 k-points, cell with vacuum) on 16 vCPUs, summing to 28 min.", "r²SCAN+U single point (120 atoms, 72 k-points, spin-polarised, cell with vacuum): 8.0 min on 32 vCPUs (AMD EPYC).", "r²SCAN+U single point with band energies (120 atoms, 72 k-points, bands at 22 k-points, spin-polarised, cell with vacuum): 26 min on 32 vCPUs (Intel Xeon).", "r²SCAN+U single point with band energies, 3 runs (spin-polarised): from 10 s (40 atoms, 20 k-points, bands at 1 k-point) to 8.6 min (200 atoms, 9 k-points, bands at 14 k-points, cell with vacuum) on 16 vCPUs (AMD EPYC), summing to 17 min.", "HSE06 single point with band energies (40 atoms, 20 k-points, bands at 3 k-points, spin-polarised): 42 s on 16 vCPUs (AMD EPYC).", "HSE06 single point, 3 runs (spin-polarised, cell with vacuum): from 7.1 min (80 atoms, 10 k-points) to 13 min (120 atoms, 4 k-points) on 16 vCPUs (AMD EPYC), summing to 32 min.", "Together these used 66 vCPU-hours.", "These runs were for 3 cuts of its faces together."]}}